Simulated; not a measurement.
{"formula": "Sc5SnBi4", "space_group": "I4/m", "property": "Mössbauer parameters", "of": {"nucleus": "119Sn"}, "method": {"name": "r²SCAN+rVV10", "program": "dft", "known_error": "In our tests its isomer shifts missed 27 measured ones by 0.12 mm/s on average, and its splittings were typically a quarter off, and too large for tin(II)."}, "notes": ["The parameters are for atoms at rest. Velocities are for the γ ray of 23.87 keV. The splitting has the sign of eQVzz, for the excited level's tabulated quadrupole moment Q of −132 mb (Stone, IAEA, INDC(NDS)-0833, 2021).", "The isomer shift is against CaSnO₃ or SnO₂, from the density at the nucleus by a straight line that is fitted to the measured shifts of 27 sites. How well it ranks similar crystals hasn't been tested.", "Spin–orbit coupling is left out, which can move the gradients at and beside Sn and Bi. In our tests it moved some heavy elements' by next to nothing, and Bi's in Bi₂Se₃ by over half."], "values": {"sites": {"Sn": {"isomer_shift_mm_per_s": 1.95, "quadrupole_splitting_mm_per_s": -0.16, "Vzz_1e21_V_per_m2": 1.91, "asymmetry": 0, "Vzz_axis": "along c (towards a neighbouring Sc)"}}}, "structure": {"cell": {"a": 9.426, "c": 5.963}, "sites": [["Sc", "2a", 0, 0, 0], ["Sc", "8h", 0.205, 0.4009, 0], ["Sn", "2b", 0, 0, 0.5], ["Bi", "8h", 0.098, 0.6993, 0]], "relaxed_in": "r²SCAN+rVV10", "starting_structure": "a calculated one from the Alexandria database"}, "ground_state": {"method": "r²SCAN+rVV10", "program": "dft", "energy_above_hull_meV_per_atom": 54, "magnetic_order": "none"}, "notes_on_the_results": {"notes": ["By Löwdin's projections, Sn's valence shell holds 1.51 s and 3.43 p electrons, of which the p orbital along the axis of Vzz holds 1.13 electrons, and the two across it 1.15 each on average. These counts move charge from anions to cations, so they compare only between sites with like neighbours, and to about 0.03 electron. In our tests an imbalance of under 0.2 electron followed the gradient poorly. In a few test crystals an s electron was worth about +3.6 mm/s of shift, and a p electron −0.4."]}, "run_times": {"this_property": ["r²SCAN+rVV10 single point with electric field gradients, 2 runs (10 atoms): 17 s (768 k-points) and 31 s (2,048 k-points) on 16 vCPUs (AMD EPYC).", "r²SCAN+rVV10 single point (10 atoms, 320 k-points): 13 s on 16 vCPUs (AMD EPYC).", "Together these used 16 vCPU-minutes."]}}